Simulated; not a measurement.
{"formula": "RbMn2PuI8", "space_group": "P-3", "property": "electric field gradients and quadrupole couplings", "method": {"name": "r²SCAN+U (U = 1.7 eV on Mn and 1 eV on Pu)", "program": "dft", "known_error": "In our tests on 74 crystals, none a known magnet or with a U, 83 quadrupole couplings lay typically 10% from the measured ones, but small ones can be far off, and in four salts with nearly degenerate d orbitals Fe's Mössbauer splittings were mostly 1.6 to 3 times too large."}, "notes": ["The gradients are for atoms at rest. Vzz is the tensor's principal value of largest size. A coupling is the size of eQVzz/h, for the isotope's tabulated quadrupole moment Q (Stone, IAEA, INDC(NDS)-0833, 2021). A site's number counts its element's sites in the structure's order.", "Spin–orbit coupling is left out, which can move the gradients at and beside Pu and I. In our tests it moved some heavy elements' by next to nothing, and Bi's in Bi₂Se₃ by over half.", "The remaining notes are on the crystal's structure and ground state.", "In our tests on five chlorides and bromides, the gap in r²SCAN with a U was up to 1.5 eV too narrow.", "r²SCAN+U can choose the wrong magnetic order, or give one to a crystal that really has none."], "caution": "Some of these results are doubtful; see the notes after them.", "values": {"sites": {"Rb": {"Vzz_1e21_V_per_m2": 1.15, "asymmetry": 0.05, "isotope": "87Rb", "quadrupole_coupling_size_MHz": 3.7, "highest_NQR_line_MHz": 1.85}, "Mn": {"Vzz_1e21_V_per_m2": -2.92, "asymmetry": 0.01, "isotope": "55Mn", "quadrupole_coupling_size_MHz": 23.3, "highest_NQR_line_MHz": 6.99}, "Pu": {"Vzz_1e21_V_per_m2": null}, "I1": {"Vzz_1e21_V_per_m2": 25.7, "asymmetry": 0.0, "Vzz_axis": "along c (towards a neighbouring Mn)", "isotope": "127I", "quadrupole_coupling_size_MHz": 427, "highest_NQR_line_MHz": 128}, "I2": {"Vzz_1e21_V_per_m2": 23.2, "asymmetry": 0.5, "isotope": "127I", "quadrupole_coupling_size_MHz": 386, "highest_NQR_line_MHz": 111}}}, "structure": {"cell": {"a": 7.536, "c": 10.889}, "sites": [["Rb", "1a", 0, 0, 0], ["Mn", "2d", "1/3", "2/3", 0.2461], ["Pu", "1b", 0, 0, 0.5], ["I", "2d", "1/3", "2/3", 0.0041], ["I", "6g", 0.0147, 0.3367, 0.6727]], "relaxed_in": "r²SCAN+U (U = 1.7 eV on Mn and 1 eV on Pu)", "starting_structure": "a calculated one from the Alexandria database"}, "ground_state": {"method": "r²SCAN+U", "program": "dft", "energy_above_hull_meV_per_atom": 60, "magnetic_order": "ferromagnetic", "kind_of_order_is_decided_in_this_method": false}, "notes_on_the_results": {"notes": ["In 10²¹ V/m², Vzz comes out as +6.82 (asymmetry 0.81) at Pu. That isn't given as a value, since the f shell may be partly filled, and this calculation can't be relied on for which of its orbitals are filled.", "By Löwdin's projections, I1's p orbital along the axis of Vzz holds 1.75 electrons, and the two across it 1.93 each on average; I2's p orbital along the axis of Vzz holds 1.71 electrons, and the two across it 1.84 each on average. These counts move charge from anions to cations, so they compare only between sites with like neighbours, and to about 0.03 electron. In our tests an imbalance of under 0.2 electron followed the gradient poorly.", "The gradients are those of the magnetic state, whose order, uneven filling of the orbitals or slight distortion can give a site a gradient or an asymmetry that the structure's symmetry forbids. Where it makes a site's atoms differ, the largest is given. Vzz runs from +22.4 to +23.2 at I2. An NQR line leaves out the hyperfine field of that order, which would split it.", "Where the asymmetry is near 1, Vzz's sign and axis say little.", "The remaining notes are on the crystal's structure and ground state.", "The ground state's moments on plutonium are the spins alone, without the orbital moments that spin–orbit coupling brings. The real moments on plutonium, and their order, may be quite different, or they may vanish.", "The magnetic order is undecided, since the lowest states are too close to rank with confidence.", "The gap depends on the order: in r²SCAN+U and on the same k-points, another state, with opposed spins and no net moment, has a gap that is 0.11 eV wider.", "An order of the f orbitals strains the crystal by up to 0.3% and shifts atoms by up to 0.01 Å, which is averaged out in the structure that is given.", "The electrons with a U may settle in several states, and this is the lowest that a search found in this cell."]}, "run_times": {"this_property": ["r²SCAN+U single point with electric field gradients (12 atoms, 80 k-points, spin-polarised): 60 s on 16 vCPUs (AMD EPYC).", "r²SCAN+U single point (12 atoms, 80 k-points, spin-polarised): 2.2 min on 16 vCPUs (Intel Xeon).", "Together these used 52 vCPU-minutes."]}}